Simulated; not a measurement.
{"formula": "Zr4InGe7", "space_group": "I-4m2", "property": "electric field gradients and quadrupole couplings", "method": {"name": "r²SCAN", "program": "dft", "known_error": "In our tests on 74 crystals, 83 quadrupole couplings of various elements lay typically 10% from the measured ones, and within 25% four times in five, though small ones can be far off."}, "notes": ["The gradients are for atoms at rest. Vzz is the tensor's principal value of largest size. A coupling is the size of eQVzz/h, for the isotope's tabulated quadrupole moment Q (Stone, IAEA, INDC(NDS)-0833, 2021). A site's number counts its element's sites in the structure's order.", "Spin–orbit coupling is left out, which can move the gradients at and beside In. In our tests it moved some heavy elements' by next to nothing, and Bi's in Bi₂Se₃ by over half."], "caution": "Some of these results are doubtful; see the notes after them.", "structure": {"cell": {"a": 3.839, "c": 30.437}, "sites": [["Zr", "4e", 0, 0, 0.1787], ["Zr", "4f", 0, 0.5, 0.0768], ["In", "2a", 0, 0, 0], ["Ge", "2b", 0, 0, 0.5], ["Ge", "2c", 0, 0.5, 0.25], ["Ge", "2d", 0, 0.5, 0.75], ["Ge", "4e", 0, 0, 0.3452], ["Ge", "4f", 0, 0.5, 0.5953]], "relaxed_in": "r²SCAN", "starting_structure": "a calculated one, made by putting other elements into a structure from the Materials Project or the Crystallography Open Database and relaxing it with the learned potential PET-OMat"}, "values": {"sites": {"Zr1": {"Vzz_1e21_V_per_m2": 0.63, "asymmetry": 0.81, "isotope": "91Zr", "quadrupole_coupling_size_MHz": 2.66, "highest_NQR_line_MHz": 0.726}, "Zr2": {"Vzz_1e21_V_per_m2": -2.44, "asymmetry": 0.29, "isotope": "91Zr", "quadrupole_coupling_size_MHz": 10.4, "highest_NQR_line_MHz": 3.06}, "In": {"Vzz_1e21_V_per_m2": -7.08, "asymmetry": 0.0, "Vzz_axis": "along c", "isotope": "115In", "quadrupole_coupling_size_MHz": 132, "highest_NQR_line_MHz": 22.0}, "Ge1": {"Vzz_1e21_V_per_m2": -4.54, "asymmetry": 0.0, "isotope": "73Ge", "quadrupole_coupling_size_MHz": 21.5, "highest_NQR_line_MHz": 3.59}, "Ge2": {"Vzz_1e21_V_per_m2": -12.5, "asymmetry": 0.0, "isotope": "73Ge", "quadrupole_coupling_size_MHz": 59.1, "highest_NQR_line_MHz": 9.85}, "Ge3": {"Vzz_1e21_V_per_m2": -12.8, "asymmetry": 0.0, "isotope": "73Ge", "quadrupole_coupling_size_MHz": 60.7, "highest_NQR_line_MHz": 10.1}, "Ge4": {"Vzz_1e21_V_per_m2": 13.3, "asymmetry": 0.58, "isotope": "73Ge", "quadrupole_coupling_size_MHz": 62.9, "highest_NQR_line_MHz": 10.2}, "Ge5": {"Vzz_1e21_V_per_m2": 14.9, "asymmetry": 0.51, "isotope": "73Ge", "quadrupole_coupling_size_MHz": 70.6, "highest_NQR_line_MHz": 11.5}}}, "ground_state": {"method": "r²SCAN", "program": "dft", "energy_above_hull_meV_per_atom": 21, "magnetic_order": "none"}, "notes_on_the_results": {"notes": ["By Löwdin's projections, In's p orbital along the axis of Vzz holds 0.82 electrons, and the two across it 0.64 each on average. These counts move charge from anions to cations, so they compare only between sites with like neighbours, and to about 0.03 electron. In our tests an imbalance of under 0.2 electron followed the gradient poorly.", "At Zr1, Zr2, Ge1, Ge2, Ge3, Ge4 and Ge5, a coarser mesh of k-points may change the gradient by up to a quarter, or by 0.04 × 10²¹ V/m² where it is small.", "Where the asymmetry is near 1, Vzz's sign and axis say little."]}, "run_times": {"this_property": ["r²SCAN single point with electric field gradients (12 atoms, 1,152 k-points): 21 s on 16 vCPUs (AMD EPYC).", "r²SCAN single point with electric field gradients (12 atoms, 400 k-points): 34 s on 4 vCPUs (AMD EPYC).", "r²SCAN single point (12 atoms, 400 k-points): 51 s on 4 vCPUs (AMD EPYC).", "Together these used 11 vCPU-minutes."]}}